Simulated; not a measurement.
{"formula": "PdAu6Zn", "space_group": "I4/mmm", "property": "Bader charges", "method": {"name": "r²SCAN, with Bader's analysis of the density", "program": "our DFT code", "known_error": "In our tests on over 100 crystals, our DFT code's and VASP's mean charges of an element differed by 0.01 e in the median, and by about 0.3 e at most, in perchlorates, where our DFT code's match a calculation with all the electrons."}, "notes": ["Sites are numbered by element in the order of the structure's list, and are given only where an element's atoms differ by 0.05 e or more.", "A Bader charge is not an oxidation state: in a salt it's usually smaller, and in an alloy it also counts how the atoms share the space.", "Our own script averages the atoms' charges, and gives any maximum of the density on a bond between two like atoms of a non-metal or metalloid to those atoms.", "Electrons between the atoms, as in an electride, count as an atom's unless the density has a maximum there.", "The values leave out spin–orbit coupling."], "structure": {"cell": {"a": 4.01, "c": 16.669}, "sites": [["Pd", "2a", 0, 0, 0], ["Au", "4e", 0, 0, 0.2463], ["Au", "8g", 0, 0.5, 0.1185], ["Zn", "2b", 0, 0, 0.5]], "relaxed_in": "r²SCAN", "starting_structure": "a calculated one from the Alexandria database"}, "values": {"mean_charges_e": {"Pd": -0.08, "Au": -0.11, "Zn": 0.72}, "charges_of_unlike_sites_e": {"Au1": -0.03, "Au2": -0.15}, "mean_basin_volumes_Å3": {"Pd": 15.8, "Au": 17.8, "Zn": 11.2}}, "ground_state": {"method": "r²SCAN", "program": "our DFT code", "energy_above_hull_meV_per_atom": 24, "magnetic_order": "none"}, "run_times": {"this_property": ["Our DFT code, r²SCAN single point with Bader charges (8 atoms, 675 k-points): 23 s on 4 vCPUs (AMD EPYC)."]}}